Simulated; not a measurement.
{"material": "amorphous Ta₀.₆Si₀.₄O₂.₃ on Si₃Ge", "family": "amorphous insulators on silicon, germanium and other cubic channels", "design": {"channel": "Si3Ge", "host": "Ta", "guest": "Si", "share": 0.4, "nitrogen": 0}, "what": "one cell of amorphous Ta₀.₆Si₀.₄O₂.₃", "formula": "Ta18O69Si12", "method": "Quenched from the melt with the learned potential PET-MAD, which also gave the vibrations, and relaxed with its cell in r²SCAN (our DFT code). The gap with vibrations is from one snapshot, so its difference from the gap at rest is noisy. A gap is at Γ. It passes over one filled level for every 20 anions, and up to as many empty ones that are spread over fewer than ten atoms. The optical permittivity is from r²SCAN in VASP.", "check_against_measurements": {"summary": "This method failed its check, against internal photoemission from one group on 12 channels and photoemission from seven groups on silicon. Between channels, a change in the insulator's conduction edge over the channel's valence edge was 0.68 eV off (root mean square), where 0.5 was allowed and predicting no change gives 0.70. A change of insulator was 0.69 eV off for electrons, against 0.64, and 0.87 for holes, against 0.92. Without silica, both were about twice as far off as predicting no change. Against internal photoemission, the conduction edges of insulators other than silica lay 0.5 eV too low on silicon, on average, and 0.5 eV too high on germanium. Barriers for holes were 0.7 eV too high on average, and Al₂O₃'s and HfO₂'s on silicon 0.9 to 2.3 eV too high. Nine of the alloy channels weren't compared, SiGe among them. The channel's gap, which the barrier for electrons subtracts, is unchecked, as are the density, the permittivity and the bonds.", "properties": {}}, "caveats": ["By our own rule, a cell is partly crystallised if its cations' strongest Bragg peak is over half a perfect crystal's. Glassy ones have 0.15 to 0.4 of it, and some lie between.", "The hybrid's gaps of these glasses can miss those of real films by about 2 eV either way. Silica's is 9.9 eV against a measured 8.9 (Afanas'ev and Stesmans, 2000)."], "quench_ps": 13.8, "partly_crystallised": false, "density_g_cm3": 5.148, "optical_permittivity_zz": 3.117, "gap_ev": {"r2scan": 4.357, "hse06": 5.474, "dielectric_dependent_pbe0": 6.931, "dielectric_dependent_pbe0_with_vibrations": 6.562}, "cations": {"Si": {"anions_around": 4.0, "median_bond_angstrom": 1.625}, "Ta": {"anions_around": 5.444, "median_bond_angstrom": 1.931}}, "largest_force_left_ev_angstrom": 0.054, "structure_from_learned_potential": {"lattice_angstrom": [[11.44, 0.0, 0.0], [0.0, 11.44, 0.0], [0.0, 0.0, 11.44]], "sites_fractional": [["O", 0.6389, 0.9303, 0.0274], ["Si", 0.3231, 0.7766, 0.0031], ["Ta", 0.4046, 0.948, 0.6433], ["O", 0.963, 0.6126, 0.0391], ["O", 0.348, 0.4842, 0.3067], ["O", 0.3583, 0.3014, 0.666], ["O", 0.9513, 0.4127, 0.9256], ["Si", 0.4763, 0.2358, 0.6145], ["O", 0.8641, 0.0369, 0.8779], ["O", 0.3656, 0.7003, 0.4079], ["Ta", 0.0146, 0.0129, 0.4428], ["O", 0.839, 0.1788, 0.0632], ["O", 0.7712, 0.402, 0.0725], ["O", 0.2742, 0.0379, 0.6981], ["O", 0.9582, 0.1789, 0.5021], ["Ta", 0.8963, 0.7648, 0.0659], ["O", 0.0772, 0.1111, 0.0637], ["O", 0.2476, 0.4973, 0.7723], ["Ta", 0.783, 0.1644, 0.4701], ["O", 0.243, 0.3191, 0.1838], ["O", 0.2736, 0.0925, 0.1829], ["Ta", 0.5863, 0.8088, 0.14], ["O", 0.9533, 0.7515, 0.2253], ["O", 0.0916, 0.1147, 0.3313], ["Ta", 0.7363, 0.058, 0.9947], ["O", 0.4525, 0.8791, 0.7804], ["O", 0.852, 0.9893, 0.4398], ["O", 0.7981, 0.2853, 0.7903], ["Ta", 0.9973, 0.9986, 0.9653], ["O", 0.9653, 0.4024, 0.4567], ["Si", 0.8461, 0.6785, 0.5282], ["O", 0.6471, 0.0762, 0.4333], ["O", 0.483, 0.696, 0.2114], ["O", 0.3444, 0.5258, 0.1026], ["O", 0.0766, 0.9925, 0.5917], ["O", 0.5922, 0.2657, 0.6878], ["O", 0.1591, 0.4921, 0.9877], ["Ta", 0.4937, 0.7119, 0.8243], ["O", 0.7308, 0.7353, 0.1107], ["O", 0.5339, 0.888, 0.5334], ["O", 0.272, 0.7455, 0.129], ["Ta", 0.8446, 0.2989, 0.1826], ["Si", 0.03, 0.5289, 0.9481], ["O", 0.161, 0.6471, 0.6232], ["O", 0.6227, 0.1645, 0.0781], ["Ta", 0.6652, 0.9103, 0.4429], ["Si", 0.1262, 0.5489, 0.7196], ["O", 0.6389, 0.8661, 0.2917], ["Ta", 0.1341, 0.1941, 0.1932], ["O", 0.4219, 0.134, 0.9711], ["O", 0.6576, 0.1131, 0.8522], ["Ta", 0.063, 0.3114, 0.5575], ["O", 0.808, 0.4268, 0.293], ["O", 0.7601, 0.1217, 0.634], ["Ta", 0.5167, 0.2704, 0.012], ["O", 0.0432, 0.5977, 0.8225], ["O", 0.8059, 0.1922, 0.3029], ["O", 0.4712, 0.0964, 0.6039], ["O", 0.0598, 0.4369, 0.6619], ["O", 0.7563, 0.7824, 0.4953], ["Ta", 0.3259, 0.6458, 0.2563], ["Si", 0.7019, 0.1911, 0.7421], ["O", 0.9665, 0.6918, 0.4532], ["Ta", 0.3164, 0.5012, 0.9229], ["O", 0.1588, 0.6658, 0.3126], ["Si", 0.1367, 0.0641, 0.7031], ["O", 0.8621, 0.9452, 0.0731], ["Ta", 0.3152, 0.672, 0.5623], ["Si", 0.3372, 0.367, 0.5381], ["O", 0.0893, 0.0205, 0.8276], ["Si", 0.3527, 0.409, 0.1869], ["Si", 0.039, 0.7378, 0.3375], ["Ta", 0.3668, 0.022, 0.0743], ["O", 0.0692, 0.8751, 0.3743], ["O", 0.3339, 0.5058, 0.5411], ["O", 0.7709, 0.5463, 0.8342], ["O", 0.4644, 0.9389, 0.1668], ["Si", 0.7888, 0.6834, 0.7958], ["O", 0.7906, 0.5532, 0.4932], ["O", 0.8447, 0.7573, 0.8995], ["Ta", 0.7848, 0.4023, 0.9067], ["O", 0.374, 0.3529, 0.9438], ["O", 0.4556, 0.3028, 0.4852], ["O", 0.1047, 0.1996, 0.6764], ["O", 0.8564, 0.6871, 0.6705], ["Si", 0.8281, 0.4326, 0.431], ["O", 0.4724, 0.3385, 0.1577], ["O", 0.4351, 0.6743, 0.6727], ["O", 0.0078, 0.3052, 0.1903], ["O", 0.3003, 0.8423, 0.574], ["O", 0.4759, 0.5598, 0.8794], ["O", 0.7549, 0.3253, 0.4929], ["O", 0.4716, 0.7735, 0.9951], ["O", 0.651, 0.7261, 0.7865], ["O", 0.2867, 0.9134, 0.9815], ["O", 0.6168, 0.3558, 0.9185], ["O", 0.2094, 0.3223, 0.485], ["O", 0.2991, 0.691, 0.8955], ["O", 0.0382, 0.8449, 0.9994]]}, "structure_after_r2scan": {"lattice_angstrom": [[11.39, -0.031, 0.297], [-0.031, 11.597, 0.118], [0.297, 0.118, 11.481]], "sites_fractional": [["O", 0.6322, 0.9328, 0.0247], ["Si", 0.3371, 0.7888, 0.0072], ["Ta", 0.4078, 0.9436, 0.6423], ["O", 0.9477, 0.6096, 0.0369], ["O", 0.3408, 0.4832, 0.3074], ["O", 0.3571, 0.2957, 0.6744], ["O", 0.9488, 0.4087, 0.9321], ["Si", 0.4791, 0.2313, 0.6257], ["O", 0.8684, 0.0543, 0.8855], ["O", 0.3549, 0.6955, 0.4086], ["Ta", 0.0198, 0.0109, 0.4315], ["O", 0.7899, 0.1833, 0.0818], ["O", 0.7639, 0.4079, 0.0811], ["O", 0.2713, 0.0346, 0.68], ["O", 0.9673, 0.1759, 0.4912], ["Ta", 0.8934, 0.7628, 0.065], ["O", 0.0796, 0.102, 0.0498], ["O", 0.2516, 0.5121, 0.7763], ["Ta", 0.7909, 0.164, 0.4777], ["O", 0.2275, 0.3272, 0.1877], ["O", 0.2894, 0.111, 0.152], ["Ta", 0.5794, 0.8096, 0.1444], ["O", 0.9494, 0.7503, 0.2219], ["O", 0.0985, 0.1103, 0.3129], ["Ta", 0.7342, 0.0587, 0.9961], ["O", 0.4548, 0.876, 0.7774], ["O", 0.8569, 0.9884, 0.4372], ["O", 0.7976, 0.3005, 0.7909], ["Ta", 0.0017, 0.9922, 0.9601], ["O", 0.973, 0.404, 0.4711], ["Si", 0.8427, 0.6778, 0.5292], ["O", 0.6568, 0.0727, 0.4473], ["O", 0.4835, 0.6914, 0.2155], ["O", 0.3338, 0.5309, 0.1054], ["O", 0.0783, 0.986, 0.5776], ["O", 0.591, 0.2691, 0.6967], ["O", 0.1508, 0.5032, 0.991], ["Ta", 0.4966, 0.7114, 0.8208], ["O", 0.7287, 0.7391, 0.1095], ["O", 0.5304, 0.8879, 0.5249], ["O", 0.2793, 0.7509, 0.1317], ["Ta", 0.8394, 0.306, 0.1882], ["Si", 0.0217, 0.5277, 0.949], ["O", 0.1606, 0.6367, 0.6168], ["O", 0.5541, 0.1374, 0.0838], ["Ta", 0.6703, 0.9092, 0.4384], ["Si", 0.1275, 0.5427, 0.7197], ["O", 0.6452, 0.8717, 0.2884], ["Ta", 0.1387, 0.1895, 0.1739], ["O", 0.4093, 0.147, 0.9326], ["O", 0.66, 0.1257, 0.8619], ["Ta", 0.0697, 0.306, 0.5615], ["O", 0.8279, 0.4288, 0.3015], ["O", 0.7669, 0.132, 0.6438], ["Ta", 0.4932, 0.2721, 0.9985], ["O", 0.0362, 0.5901, 0.819], ["O", 0.8039, 0.2002, 0.3113], ["O", 0.4818, 0.0935, 0.6202], ["O", 0.0763, 0.4227, 0.6708], ["O", 0.7513, 0.7785, 0.4965], ["Ta", 0.3195, 0.6443, 0.2561], ["Si", 0.7045, 0.2041, 0.7487], ["O", 0.9634, 0.6947, 0.4498], ["Ta", 0.3122, 0.5158, 0.9272], ["O", 0.1518, 0.6636, 0.3058], ["Si", 0.1326, 0.0517, 0.6898], ["O", 0.8583, 0.9439, 0.0666], ["Ta", 0.3215, 0.6648, 0.5667], ["Si", 0.346, 0.3621, 0.5457], ["O", 0.0835, 0.9969, 0.812], ["Si", 0.3415, 0.4118, 0.1877], ["Si", 0.0347, 0.7396, 0.3303], ["Ta", 0.4071, 0.0376, 0.0654], ["O", 0.069, 0.8747, 0.3602], ["O", 0.3462, 0.4992, 0.5465], ["O", 0.7743, 0.5542, 0.8469], ["O", 0.4581, 0.9273, 0.1746], ["Si", 0.794, 0.6884, 0.7991], ["O", 0.793, 0.5506, 0.4997], ["O", 0.8527, 0.7644, 0.8946], ["Ta", 0.7815, 0.4086, 0.9143], ["O", 0.3605, 0.3646, 0.9467], ["O", 0.4657, 0.2964, 0.4948], ["O", 0.0951, 0.1858, 0.6739], ["O", 0.858, 0.6866, 0.6691], ["Si", 0.8372, 0.4318, 0.4411], ["O", 0.4569, 0.3391, 0.1489], ["O", 0.4454, 0.6701, 0.6724], ["O", 0.0007, 0.2881, 0.1669], ["O", 0.305, 0.83, 0.5868], ["O", 0.4765, 0.5609, 0.8803], ["O", 0.7612, 0.3233, 0.5003], ["O", 0.4838, 0.7687, 0.9957], ["O", 0.6574, 0.7301, 0.788], ["O", 0.3188, 0.9254, 0.9838], ["O", 0.616, 0.3543, 0.9257], ["O", 0.2203, 0.3176, 0.4911], ["O", 0.3077, 0.7023, 0.9025], ["O", 0.0412, 0.842, 0.0036]]}, "run_times": ["r²SCAN and HSE06 on the channel's crystal in our DFT code (8 atoms): 120 s on 16 vCPUs (Intel Xeon).", "melt, quench and vibrations of the glass with PET-MAD, 6 runs (99 atoms): 1,942 to 2,043 s each on 4 vCPUs (AMD EPYC).", "r²SCAN relaxation of the glass in our DFT code, 6 runs (99 atoms): 217 to 488 s each on 16 vCPUs (AMD EPYC, Intel Xeon).", "levels of the glass in our DFT code, once with HSE06 and twice with dielectric-dependent PBE0, 6 runs (99 atoms): 219 to 528 s each on 16 vCPUs (AMD EPYC, Intel Xeon).", "melt and quench of the insulator on the channel with PET-MAD, 10 runs (226 atoms): 514 to 2,486 s each on 16 vCPUs (AMD EPYC, Intel Xeon).", "r²SCAN relaxation of the stack in our DFT code, 10 runs (226 atoms): 170 to 491 s each on 16 vCPUs (AMD EPYC, Intel Xeon)."]}